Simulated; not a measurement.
{"formula": "BaNiCuGe", "space_group": "R3m", "property": "relaxed structure and formation energy", "method": {"name": "r²SCAN", "program": "dft", "known_error": "On alloys and other crystals with few anions or none in our tests, it missed measured formation enthalpies by 0.05 eV per atom and volumes by 1.5% on average. Its competing phases and elements may have used any of our builds. Put on one zero, their energies agreed within 0.13 meV per atom in nine of ten, but about one magnetic run in fifty ended in another state."}, "notes": ["A learned potential took the relaxation's first steps, and DFT finished it. No distortion of lower symmetry was looked for, except any that an order of spins or orbitals brings, so the crystal may be unstable against one.", "The hull is built from a list of measured and predicted phases of these elements, in the same method. Most of those were relaxed by a learned potential and then loosely by DFT, which in a few left the potential's cell as it was.", "In our tests the cohesive energies of 22 transition metals missed by 0.4 eV per atom on average, and a compound carries its elements' errors in proportion.", "The states at the Fermi level are averaged over about 0.1 eV.", "The formation energy is relative to bcc Ba, ferromagnetic fcc Ni, fcc Cu and diamond Ge.", "Our list of phases has no other structure of this formula, so none was compared."], "values": {"formation_energy_eV_per_atom": -0.301, "energy_above_hull_meV_per_atom": 110, "cohesive_energy_eV_per_atom": 3.92, "band_gap_eV": 0.0, "states_at_fermi_level_per_eV_per_atom": 0.42, "unenhanced_sommerfeld_coefficient_mJ_per_K2_per_mol_of_atoms": 0.98, "density_g_per_cm3": 6.45, "volume_Å3_per_atom": 21.39, "magnetic_order": "none", "dimensions_of_bonding": 3, "is_polar": true, "nearest_neighbours_Å": {"Ni–Cu": 2.41, "Ni–Ge": 2.45, "Ba–Cu": 3.26}, "neighbours": {"Ba": "4 Cu (1 at 3.26 and 3 at 3.45 Å), 4 Ge (1 at 3.32 and 3 at 3.41 Å), 6 Ni (3 at 3.68 and 3 at 3.80 Å) and 6 Ba at 4.15 Å", "Ni": "3 Cu at 2.41 Å, 3 Ge at 2.45 Å and 6 Ba (3 at 3.68 and 3 at 3.80 Å)", "Cu": "3 Ni at 2.41 Å, 3 Ge at 2.54 Å and 4 Ba (1 at 3.26 and 3 at 3.45 Å)", "Ge": "3 Ni at 2.45 Å, 3 Cu at 2.54 Å and 4 Ba (1 at 3.32 and 3 at 3.41 Å)"}, "lowest_mixture_of_other_formulas": [{"formula": "BaNiGe", "space_group": "Pnma", "share_of_atoms": 0.75, "formation_energy_eV_per_atom": -0.548}, {"formula": "Cu", "share_of_atoms": 0.25}], "energy_above_that_mixture_meV_per_atom": 110}, "structure": {"cell": {"a": 4.147, "c": 17.233}, "sites": [["Ba", "3a", 0, 0, 0], ["Ni", "3a", 0, 0, 0.4954], ["Cu", "3a", 0, 0, 0.8106], ["Ge", "3a", 0, 0, 0.1928]], "relaxed_in": "r²SCAN", "before_relaxation": {"source": "a calculated one from the Alexandria database", "space_group": "R3m", "cell": {"a": 4.198, "c": 17.293}, "sites": [["Ba", "3a", 0, 0, 0], ["Ni", "3a", 0, 0, 0.4977], ["Cu", "3a", 0, 0, 0.8101], ["Ge", "3a", 0, 0, 0.1933]]}}, "notes_on_the_results": {"notes": ["No lower state came from starting with parallel or opposed spins."]}, "run_times": {"relaxation_and_ground_state": ["The learned potential PET-OMat, first guess at the structure, which DFT may not use (4 atoms): 8 s on 4 vCPUs (AMD EPYC).", "r²SCAN single point, 8 runs: from 7 s (4 atoms, 108 k-points, spin-polarised) to 58 s (8 atoms, 196 k-points, spin-polarised, light settings) on 4 vCPUs, summing to 2.8 min.", "r²SCAN relaxation (4 atoms, 500 k-points, 6 steps): 27 s on 4 vCPUs (Intel Xeon).", "r²SCAN relaxation (4 atoms, 2,560 k-points, 5 steps): 17 s on 16 vCPUs (Intel Xeon).", "r²SCAN single point with band energies (4 atoms, 675 k-points, bands at 264 k-points): 34 s on 4 vCPUs (Intel Xeon).", "Together these used 20 vCPU-minutes."]}}